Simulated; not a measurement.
{"molecule": "WO2I2", "what": "How diiododioxotungsten ionises, takes up an electron and breaks into ions, in the gas", "formula": "I2O2W", "about": "Each species is calculated as one molecule in vacuum, in its lowest form found. Molecules are chosen to fill series, and some have never been made.", "series": ["The ions of MO2I2, in the gas", "The ions of WO2X2, in the gas", "The ions of WOₙI2, in the gas", "The ions of WO2Iₙ, in the gas", "Ions by the loss of O from MO2I2, in the gas", "Ions by the loss of O from WO2X2, in the gas", "Ions by the loss of O from WO2Iₙ, in the gas", "Ions by the loss of I from MO2I2, in the gas", "Ions by the loss of X from WO2X2, in the gas", "Ions by the loss of I from WOₙI2, in the gas"], "method": {"program": "PySCF 2.15.1, with density fitting. Our own code converges most of its orbitals, by direct minimisation, moves the atoms, and does some of its sums in a faster order.", "structures": "Relaxed in ωB97X-D3(BJ) and def2-TZVP (def2-SVP on C and H past 12 atoms), with core potentials beyond Kr, and with diffuse s and p functions for an anion. Differences of its forces gave the harmonic vibrations. Hirshfeld's charges and spins rest on spherical, spin-restricted Hartree–Fock atoms in their ground configurations, with fractional fillings.", "search": "A neutral's shapes, conformers and spins were searched with the learned potential OrbMol-v2, and then with DFT. Each ion was relaxed in its likely spins, first in def2-SVP, from the neutral's structure, from forms that the potential proposed and, with up to 8 atoms, from stretched and bent ones. It's the lowest form that any start reached, even if its bonds changed. Other isomers weren't searched for, and may lie lower.", "energies": "Differences of single points on those structures, with all electrons and scalar relativity (X2C), in x2c-TZVPPall with diffuse s, p and d functions (on H, x2c-TZVPall with a diffuse s). Each electronic state is the lowest found in ωB97X-D3(BJ), and the other methods start from it. Open shells are unrestricted, and so is a singlet where that was found to lower it. The main method is ωB97M-V, whose VV10 term is added after convergence, and B2GP-PLYP is a double hybrid. Each species has the spin that is lowest in ωB97M-V, unless all three other functionals put another lower. PBE0, and r²SCAN more so, tend to spread a hole or an extra electron too widely, which makes such ions too stable. An anion counts only if it holds its electron, in ωB97M-V and at its own structure, since the energy of one that doesn't depends on the basis.", "CCSD(T)": "On BHandHLYP's determinant of the same state, in x2c-QZVPPall with diffuse s to f functions (on H, x2c-TZVPPall with diffuse s and p). The empty orbitals are cut to the natural ones with fillings over about 10⁻⁴, and MP2 adds the rest. The valence is correlated, with the outer core of groups 1 to 12 and the filled d shell of groups 13 and 14. It isn't extrapolated to a complete basis.", "shared_terms": "Every method's value includes the same spin–orbit shift, from two-component X2C with Boettger's screening, in a split-valence basis, with 30% exact and 70% non-collinear Slater exchange, whose spin part is scaled where a transition metal's spin would otherwise change. In tests that scaling itself lowered a state by up to 0.14 eV (2% of an ionisation energy), and which states had it isn't recorded. The shift can also miss much of a degenerate level's lowering, which matters most in small radicals of heavy metals. Adiabatic values and thresholds are for 0 K, with the same unscaled zero-point energies. Vertical ones have none. An affinity is positive where the anion lies below the neutral.", "neutrals_whose_search_was_refined_in_PBE0-D3(BJ)_in_dft": ["WO2I2", "WOI2", "WO2I"]}, "checks_against_measurements": ["On 24 measured vertical ionisation energies of transition metals' compounds (d⁰ and d¹⁰ halides and oxides, metallocenes and two carbonyls), ωB97M-V is off by a mean of 0.22 eV (2.3%), which passes the limit of 5% that was set beforehand, as do its trends. It had no case like this one, so this counts as unchecked.", "On 23 measured adiabatic ionisation energies of transition metals' compounds (small oxides, carbonyls, Cp compounds and three monofluorides), ωB97M-V is off by a mean of 0.22 eV (2.9%), which passes the limit of 5% that was set beforehand, as do its trends. It had no case like this one, so this counts as unchecked.", "On 36 measured adiabatic electron affinities of transition metals' compounds (mostly oxides and carbonyls, with only two halides), ωB97M-V is off by a mean of 0.20 eV (9.8%), which passes the limit of 12% that was set beforehand, as do its trends. It had no case like this one, so this counts as unchecked.", "On 14 measured vertical detachment energies (two thirds of them of metal halides' closed-shell anions), ωB97M-V is off by a mean of 0.13 eV (2.7%), but that is too few to judge. It gave no value for 1 more. Its mean signed error is -2.0%, and its largest is 0.22 eV. Its differences between related molecules are 17% off, and 5 of the 5 that are clearly not zero have the right sign. The other methods' mean errors are PBE0-D3(BJ) 11.1% on 14, r²SCAN-D4 15.0% on 14, B2GP-PLYP-D3(BJ) 5.4% on 14, CCSD(T) 1.2% on 14.", "On 16 measured thresholds of dissociative ionisation (of halomethanes, three hydrides and three carbonyls), ωB97M-V is off by a mean of 0.25 eV (2.1%), which passes the limit of 3% that was set beforehand, as do its trends. It had no case like this one, so this counts as unchecked.", "Vertical affinities and the other thresholds have no check of their own."], "check_of_the_search": "120 of these molecules, of up to 25 atoms, were drawn at random and calculated again from other starts, with twice the search. Of 63 main-group ones, 59 kept their ionisation energies and adiabatic affinity within 0.05 eV (about 0.5% of an ionisation energy), and in 1 a value changed by over 0.2 eV or only one search found the ion. Of 57 with a transition metal, 54 kept their ionisation energies and adiabatic affinity within 0.05 eV (about 0.5% of an ionisation energy), and in none a value changed by over 0.2 eV or only one search found the ion.", "check_in_a_second_code": "Psi4 1.11 repeated ωB97M-V's single points for 56 small molecules drawn at random, from its own first guess and with no search for the electronic state. Of 99 adiabatic ionisation energies and affinities, 88 agree within 0.02 eV (about 0.2% of an ionisation energy, or 1% of an affinity), and 9 differ by over 0.1 eV. In 8 of those Psi4's total energies are the higher, as they would be if it stopped in a higher state. The median difference is 0.3 meV. ", "doubts": ["ωB97X-D3(BJ)'s bonds from iodine to heavy atoms are often 1 to 2% shorter than PBE0-D3(BJ)'s, and probably too short and stiff. We estimate that this lowers every method's vertical affinity and detachment energy by about 0.05 eV for each iodine, and by up to 0.3 eV (10 to 17%) in SnI4.", "Some of these results are doubtful; see the notes after them."], "ionisation": {"vertical_ionisation_energy": {"eV": {"ωB97M-V": 10.14, "PBE0-D3(BJ)": 9.94, "r²SCAN-D4": 9.84, "B2GP-PLYP-D3(BJ)": 9.99, "CCSD(T)": 10.04}, "agreement": "They agree on its sign, and span 0.30 eV (3% of ωB97M-V's).", "of_which_eV": {"spin–orbit": -0.28}}, "adiabatic_ionisation_energy": {"eV": {"ωB97M-V": 10.14, "PBE0-D3(BJ)": 10.04, "r²SCAN-D4": 10.03, "B2GP-PLYP-D3(BJ)": 10.07, "CCSD(T)": 10.14}, "agreement": "They agree on its sign, and span 0.11 eV (1% of ωB97M-V's).", "of_which_eV": {"zero-point": -0.01, "spin–orbit": -0.11}}, "the_ion's_relaxation_from_the_neutral's_structure_in_ωB97M-V_eV": -0.15, "the_orbital_that_is_emptied_in_ωB97M-V": {"percent_on": {"I 5p": 95, "O 2p": 4}, "rms_radius_Å": 2.6, "without_that_electron_it_is_a": "doublet"}}, "attachment": {"vertical_electron_affinity": {"eV": {"ωB97M-V": 2.18, "PBE0-D3(BJ)": 1.98, "r²SCAN-D4": 1.82, "B2GP-PLYP-D3(BJ)": 1.72, "CCSD(T)": 1.88}, "agreement": "They agree on its sign, and span 0.46 eV (21% of ωB97M-V's).", "of_which_eV": {"spin–orbit": 0.0}}, "adiabatic_electron_affinity": {"eV": {"ωB97M-V": 2.65, "PBE0-D3(BJ)": 2.43, "r²SCAN-D4": 2.3, "B2GP-PLYP-D3(BJ)": 2.23, "CCSD(T)": 2.42}, "agreement": "They agree on its sign, and span 0.42 eV (16% of ωB97M-V's).", "of_which_eV": {"zero-point": 0.02, "spin–orbit": -0.04}}, "anion's_vertical_detachment_energy": {"eV": {"ωB97M-V": 3.04, "PBE0-D3(BJ)": 2.81, "r²SCAN-D4": 2.64, "B2GP-PLYP-D3(BJ)": 2.52, "CCSD(T)": 2.69}, "agreement": "They agree on its sign, and span 0.52 eV (17% of ωB97M-V's).", "of_which_eV": {"spin–orbit": -0.03}}, "the_ion's_relaxation_from_the_neutral's_structure_in_ωB97M-V_eV": -0.48, "the_extra_electron's_orbital_in_the_relaxed_anion_in_ωB97M-V": {"percent_on": {"W 5d": 59, "I 5p": 22, "O 2p": 11, "beyond the free atoms' filled and partly filled shells": 5}, "rms_radius_Å": 1.9, "without_that_electron_it_is_a": "singlet"}}, "breaking": {"a_threshold_is": "The least energy that an electron has to bring, for two parts at rest in their lowest forms. An ion can appear later than that, since no barrier or rate of breaking is calculated, and attachment happens only at the molecule's resonances, which aren't calculated either. A negative threshold means that the step gives out energy. To break a bond into neutrals or an ion pair, an electron usually has to excite the molecule first, which can take several eV more than the energy given. Only the breaks that are listed were calculated, and another, such as one within a ligand or the loss of H2 or HX, may need less.", "breaks": [{"parts": [{"species": "WOI2", "name": "diiodooxotungsten", "spins": {"WOI2": "triplet", "WOI2⁺": "doublet", "WOI2⁻": "doublet"}, "in_ωB97M-V_eV": {"adiabatic ionisation energy": 8.4, "adiabatic electron affinity": 2.17}}, {"species": "O", "name": "oxygen atom", "spins": {"O": "triplet", "O⁺": "quartet", "O⁻": "doublet"}, "in_ωB97M-V_eV": {"adiabatic ionisation energy": 13.79, "adiabatic electron affinity": 1.47}}], "thresholds": [{"bond dissociation energy at 0 K": "WO2I2 → WOI2 + O", "eV": {"ωB97M-V": 6.75, "PBE0-D3(BJ)": 6.82, "r²SCAN-D4": 7.25, "B2GP-PLYP-D3(BJ)": 7.3, "CCSD(T)": 7.03}, "agreement": "They agree on its sign, and span 0.55 eV (8% of ωB97M-V's).", "of_which_eV": {"zero-point": -0.11, "spin–orbit": 0.02}}, {"dissociative ionisation": "e⁻ + WO2I2 → WOI2⁺ + O + 2 e⁻", "eV": {"ωB97M-V": 15.15, "PBE0-D3(BJ)": 15.03, "r²SCAN-D4": 15.29, "B2GP-PLYP-D3(BJ)": 15.26, "CCSD(T)": 15.16}, "agreement": "They agree on its sign, and span 0.26 eV (2% of ωB97M-V's).", "of_which_eV": {"zero-point": -0.09, "spin–orbit": -0.02}, "dissociation_energy_of_WO2I2⁺_into_these_in_ωB97M-V_eV": 5.01}, {"dissociative ionisation": "e⁻ + WO2I2 → WOI2 + O⁺ + 2 e⁻", "eV": {"ωB97M-V": 20.53, "PBE0-D3(BJ)": 20.65, "r²SCAN-D4": 20.93, "B2GP-PLYP-D3(BJ)": 20.94, "CCSD(T)": 20.53}, "agreement": "They agree on its sign, and span 0.41 eV (2% of ωB97M-V's).", "of_which_eV": {"zero-point": -0.11, "spin–orbit": 0.02}, "dissociation_energy_of_WO2I2⁺_into_these_in_ωB97M-V_eV": 10.39}, {"dissociative attachment": "e⁻ + WO2I2 → WOI2⁻ + O", "eV": {"ωB97M-V": 4.57, "PBE0-D3(BJ)": 4.87, "r²SCAN-D4": 5.33, "B2GP-PLYP-D3(BJ)": 5.24, "CCSD(T)": 4.87}, "agreement": "They agree on its sign, and span 0.76 eV (17% of ωB97M-V's).", "of_which_eV": {"zero-point": -0.11, "spin–orbit": 0.02}, "dissociation_energy_of_WO2I2⁻_into_these_in_ωB97M-V_eV": 7.22}, {"dissociative attachment": "e⁻ + WO2I2 → WOI2 + O⁻", "eV": {"ωB97M-V": 5.28, "PBE0-D3(BJ)": 5.46, "r²SCAN-D4": 5.76, "B2GP-PLYP-D3(BJ)": 5.92, "CCSD(T)": 5.63}, "agreement": "They agree on its sign, and span 0.64 eV (12% of ωB97M-V's).", "of_which_eV": {"zero-point": -0.11, "spin–orbit": 0.02}, "dissociation_energy_of_WO2I2⁻_into_these_in_ωB97M-V_eV": 7.93}, {"ion pair": "e⁻ + WO2I2 → WOI2⁺ + O⁻ + e⁻", "eV": {"ωB97M-V": 13.68, "PBE0-D3(BJ)": 13.66, "r²SCAN-D4": 13.8, "B2GP-PLYP-D3(BJ)": 13.89, "CCSD(T)": 13.77}, "agreement": "They agree on its sign, and span 0.23 eV (2% of ωB97M-V's).", "of_which_eV": {"zero-point": -0.09, "spin–orbit": -0.02}}]}, {"parts": [{"species": "WO2I", "name": "iododioxotungsten", "spins": {"WO2I": "doublet", "WO2I⁺": "singlet", "WO2I⁻": "singlet"}, "in_ωB97M-V_eV": {"adiabatic ionisation energy": 9.23, "adiabatic electron affinity": 2.66}}, {"species": "I", "name": "iodine atom", "spins": {"I": "doublet", "I⁺": "triplet", "I⁻": "singlet"}, "in_ωB97M-V_eV": {"adiabatic ionisation energy": 10.32, "adiabatic electron affinity": 2.92}}], "thresholds": [{"bond dissociation energy at 0 K": "WO2I2 → WO2I + I", "eV": {"ωB97M-V": 3.06, "PBE0-D3(BJ)": 3.29, "r²SCAN-D4": 3.34, "B2GP-PLYP-D3(BJ)": 3.52, "CCSD(T)": 3.19}, "agreement": "They agree on its sign, and span 0.46 eV (15% of ωB97M-V's).", "of_which_eV": {"zero-point": -0.04, "spin–orbit": -0.26}}, {"dissociative ionisation": "e⁻ + WO2I2 → WO2I⁺ + I + 2 e⁻", "eV": {"ωB97M-V": 12.29, "PBE0-D3(BJ)": 12.36, "r²SCAN-D4": 12.36, "B2GP-PLYP-D3(BJ)": 12.36, "CCSD(T)": 12.21}, "agreement": "They agree on its sign, and span 0.15 eV (1% of ωB97M-V's).", "of_which_eV": {"zero-point": -0.02, "spin–orbit": -0.28}, "dissociation_energy_of_WO2I2⁺_into_these_in_ωB97M-V_eV": 2.15}, {"dissociative ionisation": "e⁻ + WO2I2 → WO2I + I⁺ + 2 e⁻", "eV": {"ωB97M-V": 13.38, "PBE0-D3(BJ)": 13.65, "r²SCAN-D4": 13.72, "B2GP-PLYP-D3(BJ)": 13.79, "CCSD(T)": 13.45}, "agreement": "They agree on its sign, and span 0.41 eV (3% of ωB97M-V's).", "of_which_eV": {"zero-point": -0.04, "spin–orbit": -0.47}, "dissociation_energy_of_WO2I2⁺_into_these_in_ωB97M-V_eV": 3.24}, {"dissociative attachment": "e⁻ + WO2I2 → WO2I⁻ + I", "eV": {"ωB97M-V": 0.4, "PBE0-D3(BJ)": 0.81, "r²SCAN-D4": 0.9, "B2GP-PLYP-D3(BJ)": 1.12, "CCSD(T)": 0.57}, "agreement": "They agree on its sign, and span 0.72 eV (180% of ωB97M-V's).", "of_which_eV": {"zero-point": -0.06, "spin–orbit": -0.31}, "dissociation_energy_of_WO2I2⁻_into_these_in_ωB97M-V_eV": 3.05}, {"dissociative attachment": "e⁻ + WO2I2 → WO2I + I⁻", "eV": {"ωB97M-V": 0.13, "PBE0-D3(BJ)": 0.32, "r²SCAN-D4": 0.33, "B2GP-PLYP-D3(BJ)": 0.61, "CCSD(T)": 0.25}, "agreement": "They agree on its sign, and span 0.48 eV (369% of ωB97M-V's).", "of_which_eV": {"zero-point": -0.04, "spin–orbit": 0.05}, "dissociation_energy_of_WO2I2⁻_into_these_in_ωB97M-V_eV": 2.78}, {"ion pair": "e⁻ + WO2I2 → WO2I⁺ + I⁻ + e⁻", "eV": {"ωB97M-V": 9.36, "PBE0-D3(BJ)": 9.39, "r²SCAN-D4": 9.36, "B2GP-PLYP-D3(BJ)": 9.44, "CCSD(T)": 9.27}, "agreement": "They agree on its sign, and span 0.17 eV (2% of ωB97M-V's).", "of_which_eV": {"zero-point": -0.02, "spin–orbit": 0.02}}]}], "notes": ["In ωB97M-V the lowest dissociative ionisation here is e⁻ + WO2I2 → WO2I⁺ + I + 2 e⁻, at 12.29 eV. It's the lowest in the other methods too.", "In ωB97M-V the lowest dissociative attachment here is e⁻ + WO2I2 → WO2I + I⁻, at 0.13 eV. It's the lowest in the other methods too."]}, "structures": [{"species": "WO2I2", "spin": "singlet", "in_ωB97X-D3(BJ)": {"parts": [{"part": "W", "count": 1, "Hirshfeld_charge_e": 0.63}, {"part": "O", "count": 2, "distances_Å": {"W–O": 1.688}, "Hirshfeld_charge_e": -0.29}, {"part": "I", "count": 2, "distances_Å": {"W–I": 2.577}, "Hirshfeld_charge_e": -0.02}], "angles_degrees": {"I–W–I": [113], "I–W–O": [109], "O–W–O": [107]}, "zero_point_energy_eV": 0.221, "harmonic_wavenumbers_cm⁻¹": "60 132 188 192 216 282 366 1035 1086", "atoms_Å": "W 0.000 0.000 0.000; O 1.248 -0.896 -0.701; O 0.534 1.596 0.131; I -0.480 -0.921 2.358; I -2.060 -0.072 -1.546"}}, {"species": "WO2I2⁺", "spin": "doublet", "⟨S²⟩_in_ωB97M-V": 0.78, "starts_relaxed": {"by the learned potential": 22, "by DFT": 11}, "in_ωB97X-D3(BJ)": {"parts": [{"part": "W", "count": 1, "Hirshfeld_charge_e": 0.76, "Hirshfeld_spin": -0.06}, {"part": "O", "count": 2, "distances_Å": {"W–O": 1.678}, "Hirshfeld_charge_e": -0.23, "Hirshfeld_spin": 0.0}, {"part": "I", "count": 2, "distances_Å": {"W–I": 2.606}, "Hirshfeld_charge_e": 0.35, "Hirshfeld_spin": 0.53}], "angles_degrees": {"I–W–I": [84], "I–W–O": [116], "O–W–O": [109]}, "zero_point_energy_eV": 0.212, "harmonic_wavenumbers_cm⁻¹": "60 119 124 142 218 220 368 1061 1107", "atoms_Å": "W 0.000 0.000 0.000; O 0.839 -1.297 -0.655; O 0.980 1.361 -0.032; I -1.210 -0.468 2.260; I -2.424 0.340 -0.893"}}, {"species": "WO2I2⁻", "spin": "doublet", "⟨S²⟩_in_ωB97M-V": 0.76, "starts_relaxed": {"by the learned potential": 22, "by DFT": 9}, "in_ωB97X-D3(BJ)": {"parts": [{"part": "W", "count": 1, "Hirshfeld_charge_e": 0.43, "Hirshfeld_spin": 0.77}, {"part": "O", "count": 2, "distances_Å": {"W–O": 1.722}, "Hirshfeld_charge_e": -0.42, "Hirshfeld_spin": 0.02}, {"part": "I", "count": 2, "distances_Å": {"W–I": 2.676}, "Hirshfeld_charge_e": -0.3, "Hirshfeld_spin": 0.1}], "angles_degrees": {"I–W–I": [94], "I–W–O": [111, 112], "O–W–O": [115]}, "zero_point_energy_eV": 0.197, "harmonic_wavenumbers_cm⁻¹": "60 126 134 147 183 228 324 950 1020", "atoms_Å": "W 0.000 0.000 0.000; O 1.202 -1.001 -0.719; O 0.457 1.648 0.199; I -0.911 -1.051 2.286; I -2.345 -0.223 -1.268"}}], "notes_on_the_results": {"doubts": ["ωB97M-V is 0.35 eV from CCSD(T) for e⁻ + WO2I2 → WOI2 + O⁻, so the main value is unsure.", "CCSD(T) is unsure, since its triples move it by 0.73 eV for e⁻ + WO2I2 → WOI2 + O⁺ + 2 e⁻ (and over 0.6 eV for 2 more thresholds).", "The spin–orbit shift, which is only rough for a transition metal's ions, is 0.47 eV for e⁻ + WO2I2 → WO2I + I⁺ + 2 e⁻ (and over 0.3 eV for 1 more threshold).", "In ωB97M-V, WO2I⁻ is a mixture of spins (⟨S²⟩ is 0.21, against 0.00 for a pure singlet), and no energy is corrected for that."]}, "run_times": ["ωB97X-D3(BJ) relaxations of a neutral species, with its vibrations, and its single points in four functionals and with spin–orbit coupling, and its ions at that structure, its Hartree–Fock orbitals and its dipole in small fields, in PySCF, 3 runs (4 to 5 atoms): 573 to 1,329 s each on 8 vCPUs (AMD EPYC).", "CCSD(T) in a quadruple-zeta basis, in PySCF, 18 runs (4 to 5 atoms): 99 to 1,906 s each on 16 vCPUs (AMD EPYC, Intel Xeon).", "search over the ions' shapes, conformers and spins, with the learned potential OrbMol-v2, 3 runs (4 to 5 atoms): 22 to 26 s each on 4 vCPUs (AMD EPYC).", "ωB97X-D3(BJ) relaxations of a cation, with its vibrations, and its single points in four functionals and with spin–orbit coupling, in PySCF, 3 runs (4 to 5 atoms): 288 to 794 s each on 8 vCPUs (AMD EPYC).", "ωB97X-D3(BJ) relaxations of an anion, with its vibrations, and its single points in four functionals and with spin–orbit coupling, in PySCF, 3 runs (4 to 5 atoms): 622 to 1,538 s each on 8 vCPUs (AMD EPYC).", "ωB97X-D3(BJ) relaxations of a neutral species, with its vibrations, and its single points in four functionals and with spin–orbit coupling, and its ions at that structure, its Hartree–Fock orbitals and its dipole in small fields, in PySCF, 2 runs (1 atoms): 36 to 43 s each on 4 vCPUs (AMD EPYC).", "CCSD(T) in a quadruple-zeta basis, in PySCF, 6 runs (1 atoms): 5 to 45 s each on 4 vCPUs (AMD EPYC).", "ωB97X-D3(BJ) relaxations of a cation, with its vibrations, and its single points in four functionals and with spin–orbit coupling, in PySCF, 2 runs (1 atoms): 7 to 61 s each on 4 vCPUs (AMD EPYC).", "ωB97X-D3(BJ) relaxations of an anion, with its vibrations, and its single points in four functionals and with spin–orbit coupling, in PySCF, 2 runs (1 atoms): 10 to 39 s each on 4 vCPUs (AMD EPYC)."]}